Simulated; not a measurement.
{"formula": "AgMgInSe3", "space_group": "Cm", "property": "electronic permittivity and Born charges", "method": {"name": "HSE06 perturbation theory, with the ions held, on the structure from r²SCAN+rVV10", "program": "dft", "known_error": "In our tests of HSE06 on 19 crystals without moments, the electronic permittivity was typically 2% from the measured one, and at worst 35% too low."}, "notes": ["Those differ slightly, which adds to the error of any difference between the runs, and can by itself fail a check.", "The indices and the reflectance, at normal incidence, hold well below the gap and above the vibrations, and the polarisability is by Clausius and Mossotti's relation. A single permittivity is a mean over directions, and the single index and the reflectance follow from the mean electronic permittivity. The principal indices are listed lowest first, and the birefringence is their spread.", "Tensors have x along a and y in the plane of a and b, and a Born tensor is that of the atom at its site's listed position, with a row for each direction of the field. An element's sites are numbered in the structure's order.", "The structure's stability wasn't tested in HSE06.", "The remaining notes are on the crystal's structure and ground state.", "r²SCAN+rVV10 puts Cu's and Ag's filled d levels too high, so such a compound's gap is typically 0.6 to 1.1 eV too narrow, and can close."], "caution": "Some of these results are doubtful; see the notes after them.", "structure": {"cell": {"a": 14.105, "b": 4.231, "c": 6.042, "beta": 115.62}, "sites": [["Ag", "2a", 0, 0, 0], ["Mg", "2a", 0.3367, 0, 0.3397], ["In", "2a", 0.6652, 0, 0.652], ["Se", "2a", 0.1716, 0, 0.9194], ["Se", "2a", 0.4973, 0, 0.2547], ["Se", "2a", 0.8312, 0, 0.5721]], "relaxed_in": "r²SCAN+rVV10", "starting_structure": "a calculated one, made by putting other elements into a structure from the Materials Project or the Crystallography Open Database and relaxing it with the learned potential PET-OMat"}, "values": {"electronic_permittivity": 5.89, "refractive_index": 2.43, "principal_refractive_indices": [2.409, 2.435, 2.435], "birefringence": 0.027, "reflectance_below_the_gap": 0.173, "electronic_polarisability_Å3_per_formula_unit": 24.0, "electronic_permittivity_tensor": [[5.81, 0, 0.03], [0, 5.93, 0], [0.03, 0, 5.92]], "born_charges_e": [{"site": "Ag", "mean": 1.15, "tensor": [[1.09, 0, 0.04], [0, 1.16, 0], [-0.07, 0, 1.2]]}, {"site": "Mg", "mean": 1.96, "tensor": [[2.03, 0, -0.33], [0, 1.82, 0], [0.23, 0, 2.01]]}, {"site": "In", "mean": 2.76, "tensor": [[2.67, 0, -0.03], [0, 3.07, 0], [0.25, 0, 2.54]]}, {"site": "Se1", "mean": -2.05, "tensor": [[-1.42, 0, 0.03], [0, -2.6, 0], [-0.21, 0, -2.14]]}, {"site": "Se2", "mean": -1.86, "tensor": [[-2.19, 0, -0.09], [0, -1.55, 0], [-0.3, 0, -1.83]]}, {"site": "Se3", "mean": -1.95, "tensor": [[-2.18, 0, 0.38], [0, -1.91, 0], [0.1, 0, -1.78]]}]}, "ground_state": {"method": "r²SCAN+rVV10", "program": "dft", "energy_above_hull_meV_per_atom": 26, "magnetic_order": "none"}, "notes_on_the_results": {"notes": ["Where the gap without exact exchange is narrow or closed, as it is here, HSE06's electronic permittivity can be far off."]}, "run_times": {"this_property": ["HSE06 single point (6 atoms, 48 k-points): 18 s on 16 vCPUs (AMD EPYC).", "HSE06 DFPT permittivity and Born charges with their ground state (6 atoms, 48 k-points): 10 min on 16 vCPUs (AMD EPYC).", "HSE06 DFPT permittivity and Born charges with their ground state (6 atoms, 243 k-points, 1,008-point k-mesh for the field's response in a reduced basis, 1,792-point k-mesh for the sum of the electric susceptibility, 12-point k-mesh for the exact exchange in that response): 35 min on 32 vCPUs (Intel Xeon).", "r²SCAN DFPT permittivity and Born charges with their ground state (6 atoms, 48 k-points): 1.8 min on 4 vCPUs (AMD EPYC).", "r²SCAN DFPT permittivity and Born charges with their ground state (6 atoms, 243 k-points, further k-points of its own for the field's response): 55 s on 16 vCPUs (AMD EPYC).", "Together these used 22 vCPU-hours."]}}